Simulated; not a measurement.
{"formula": "Rh2Zn6Ga", "space_group": "C2/m", "property": "relaxed structure and formation energy", "method": {"name": "r²SCAN", "program": "dft", "known_error": "On alloys and other crystals with few anions or none in our tests, it missed measured formation enthalpies by 0.05 eV per atom and volumes by 1.5% on average. Its competing phases and elements may have used any of our builds. Put on one zero, their energies agreed within 0.13 meV per atom in nine of ten, but about one magnetic run in fifty ended in another state."}, "notes": ["A learned potential took the relaxation's first steps, and DFT finished it. No distortion of lower symmetry was looked for, except any that an order of spins or orbitals brings, so the crystal may be unstable against one.", "The hull is built from a list of measured and predicted phases of these elements, in the same method. Most of those were relaxed by a learned potential and then loosely by DFT, which in a few left the potential's cell as it was.", "In our tests the cohesive energies of 22 transition metals missed by 0.4 eV per atom on average, and a compound carries its elements' errors in proportion.", "The states at the Fermi level are averaged over about 0.1 eV.", "A label such as Zn1 counts that element's sites, in the structure's order.", "The formation energy is relative to fcc Rh, hcp Zn and α-Ga.", "Our list of phases has no other structure of this formula, so none was compared."], "values": {"formation_energy_eV_per_atom": -0.321, "energy_above_hull_meV_per_atom": 51, "cohesive_energy_eV_per_atom": 2.83, "band_gap_eV": 0.0, "states_at_fermi_level_per_eV_per_atom": 0.29, "unenhanced_sommerfeld_coefficient_mJ_per_K2_per_mol_of_atoms": 0.69, "density_g_per_cm3": 8.97, "volume_Å3_per_atom": 13.74, "magnetic_order": "none", "dimensions_of_bonding": 3, "is_polar": false, "nearest_neighbours_Å": {"Rh–Ga": 2.5, "Zn–Zn": 2.53}, "neighbours": {"Rh": "2 Ga at 2.50 Å, 9 Zn at 2.64 to 2.76 Å and 1 Rh at 3.03 Å", "Zn1": "7 Zn at 2.53 to 2.77 Å, 4 Rh (2 at 2.69 and 2 at 2.74 Å) and 1 Ga at 2.77 Å [cuboctahedron]", "Zn2": "8 Zn at 2.56 to 2.71 Å, 3 Rh (2 at 2.75 and 1 at 2.76 Å) and 1 Ga at 2.79 Å [cuboctahedron]", "Zn3": "8 Zn at 2.62 to 2.77 Å, 2 Rh at 2.64 and 2.67 Å and 2 Ga at 2.78 Å [cuboctahedron]", "Ga": "4 Rh at 2.50 Å and 8 Zn (2 at 2.77, 4 at 2.78 and 2 at 2.79 Å) [cuboctahedron]"}, "shortest_distances_of_other_pairs_Å": {"Ga–Ga": 3.73}, "lowest_mixture_of_other_formulas": [{"formula": "Rh2Zn11", "space_group": "I-43m", "share_of_atoms": 0.52, "formation_energy_eV_per_atom": -0.275, "structure_is_from": "the Materials Project"}, {"formula": "RhZn3", "space_group": "I4/mmm", "share_of_atoms": 0.302, "formation_energy_eV_per_atom": -0.386, "structure_is_from": "Alexandria"}, {"formula": "Rh3Ga5", "space_group": "P-1", "share_of_atoms": 0.178, "formation_energy_eV_per_atom": -0.633, "structure_is_from": "the Materials Project"}], "energy_above_that_mixture_meV_per_atom": 51}, "structure": {"cell": {"a": 11.933, "b": 3.726, "c": 5.909, "beta": 109.67}, "sites": [["Rh", "4i", 0.4476, 0, 0.7002], ["Zn", "4i", 0.1053, 0, 0.648], ["Zn", "4i", 0.2279, 0, 0.3423], ["Zn", "4i", 0.3275, 0, 0.0017], ["Ga", "2a", 0, 0, 0]], "relaxed_in": "r²SCAN", "before_relaxation": {"source": "a calculated one from the Alexandria database", "space_group": "C2/m", "cell": {"a": 12.029, "b": 3.79, "c": 5.992, "beta": 109.55}, "sites": [["Rh", "4i", 0.4476, 0, 0.7005], ["Zn", "4i", 0.105, 0, 0.6474], ["Zn", "4i", 0.2275, 0, 0.343], ["Zn", "4i", 0.3279, 0, 0.0025], ["Ga", "2a", 0, 0, 0]]}}, "notes_on_the_results": {"notes": ["No lower state came from starting with parallel or opposed spins."]}, "run_times": {"relaxation_and_ground_state": ["The learned potential PET-MAD, first guess at the structure, which DFT may not use (9 atoms): 13 s on 4 vCPUs (AMD EPYC).", "r²SCAN single point, 4 runs (9 atoms): from 10 s (288 k-points, light settings) to 12 s (80 k-points, spin-polarised) on 4 vCPUs (AMD EPYC), summing to 44 s.", "r²SCAN single point, 9 runs: from 7 s (9 atoms, 270 k-points, spin-polarised, light settings) to 19 s (18 atoms, 144 k-points, spin-polarised, light settings) on 16 vCPUs (AMD EPYC), summing to 1.7 min.", "r²SCAN relaxation (9 atoms, 360 k-points, 6 steps): 14 s on 16 vCPUs (AMD EPYC).", "r²SCAN single point with band energies (9 atoms, 432 k-points, bands at 488 k-points): 19 s on 16 vCPUs (AMD EPYC).", "Together these used 40 vCPU-minutes."]}}